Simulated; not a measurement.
{"formula": "SnGeTe3", "space_group": "P-31m", "property": "relaxed structure and formation energy", "method": {"name": "r²SCAN+rVV10", "program": "dft", "known_error": "On layered crystals in our tests, it missed measured formation enthalpies by 0.08 eV per atom and volumes by 1.9% on average. Its competing phases and elements may have used one too. Put on one zero, their energies agreed within 0.13 meV per atom in nine of ten, but about one magnetic run in fifty ended in another state."}, "notes": ["A learned potential took the relaxation's first steps, and DFT finished it. No distortion of lower symmetry was looked for, except any that an order of spins or orbitals brings, so the crystal may be unstable against one.", "The values with spin–orbit coupling rest on a further run, with no atom moved. All the others leave it out.", "The hull is built from a list of measured and predicted phases of these elements, in the same method. Most of those were relaxed by a learned potential and then loosely by DFT, which in a few left the potential's cell as it was.", "The states at the Fermi level are averaged over about 0.1 eV.", "The formation energy is relative to grey Sn, diamond Ge and trigonal Te."], "caution": "Some of these results are doubtful; see the notes after them.", "structure": {"cell": {"a": 7.153, "c": 7.173}, "sites": [["Sn", "2c", "1/3", "2/3", 0], ["Ge", "2e", 0, 0, 0.1691], ["Te", "6k", 0.3438, 0, 0.2791]], "relaxed_in": "r²SCAN+rVV10", "before_relaxation": {"source": "a calculated one from the Alexandria database", "space_group": "P-31m", "cell": {"a": 7.248, "c": 7.315}, "sites": [["Sn", "2c", "1/3", "2/3", 0], ["Ge", "2e", 0, 0, 0.1686], ["Te", "6k", 0.3443, 0, 0.2768]]}}, "values": {"formation_energy_eV_per_atom": -0.161, "energy_above_hull_meV_per_atom": 0, "cohesive_energy_eV_per_atom": 3.17, "band_gap_eV": 0.0, "states_at_fermi_level_per_eV_per_atom": 0.43, "unenhanced_sommerfeld_coefficient_mJ_per_K2_per_mol_of_atoms": 1.02, "density_g_per_cm3": 6.0, "volume_Å3_per_atom": 31.79, "magnetic_order": "none", "formation_energy_with_spin_orbit_eV_per_atom": -0.157, "band_gap_with_spin_orbit_eV": 0.0, "states_at_fermi_level_with_spin_orbit_per_eV_per_atom": 0.43, "dimensions_of_bonding": 2, "is_polar": false, "nearest_neighbours_Å": {"Ge–Ge": 2.43, "Ge–Te": 2.58, "Sn–Te": 3.09}, "neighbours": {"Sn": "6 Te at 3.09 Å [SnTe₆ octahedron, angles 82 to 99°]", "Ge": "1 Ge at 2.43 Å and 3 Te at 2.58 Å [GeTe₃, with angles of 111°]", "Te": "1 Ge at 2.58 Å and 2 Sn at 3.09 Å"}, "lowest_mixture_of_other_formulas": [{"formula": "Sn3Te4", "space_group": "R-3m", "share_of_atoms": 0.467, "formation_energy_eV_per_atom": -0.252, "structure_is_from": "Alexandria"}, {"formula": "GeTe", "space_group": "R-3m", "share_of_atoms": 0.4, "formation_energy_eV_per_atom": -0.069, "structure_is_from": "Alexandria"}, {"formula": "Te", "share_of_atoms": 0.133}], "energy_above_that_mixture_meV_per_atom": -16}, "notes_on_the_results": {"notes": ["Through its 6 Te, Sn shares edges with 3 Sn, and corners with 6 Ge. Through its 3 Te, Ge shares corners with 6 Sn.", "The strongest bonds, judged by their lengths, form layers, and the shortest contact between those is Te–Te at 3.88 Å.", "Learned potentials relaxed some other structures of this formula and put them higher, and DFT didn't calculate them, so one may still be lower. The nearest is in space group P2_1/c, and is estimated to lie about 55 meV per atom higher.", "The relaxed crystal is itself among the listed phases, one from Alexandria.", "No lower state came from starting with parallel or opposed spins."]}, "run_times": {"relaxation_and_ground_state": ["The learned potential PET-MAD, first guess at the structure, which DFT may not use (10 atoms): 10 s on 4 vCPUs (AMD EPYC).", "r²SCAN+rVV10 single point, 8 runs (10 atoms): from 9 s (5×5×5 k-mesh, light settings) to 20 s (5×5×5 k-mesh, spin-polarised, light settings) on 4 vCPUs (AMD EPYC), summing to 1.7 min.", "r²SCAN+rVV10 single point, 4 runs (20 atoms, spin-polarised, light settings): from 9 s (75 k-points) to 14 s (96 k-points) on 16 vCPUs (AMD EPYC), summing to 47 s.", "r²SCAN+rVV10 relaxation, 2 runs (10 atoms): 12 s (5×5×5 k-mesh, 9 steps) and 13 s (7×7×7 k-mesh, 4 steps) on 16 vCPUs (AMD EPYC).", "r²SCAN+rVV10 single point with band energies (10 atoms, 150 k-points, bands at 106 k-points): 11 s on 16 vCPUs (AMD EPYC).", "r²SCAN+rVV10 single point with density of states (10 atoms, 4×4×4 k-mesh, 8×8×8 k-mesh for the density of states): 8 s on 16 vCPUs (AMD EPYC).", "r²SCAN+rVV10+SOC single point with density of states (10 atoms, 4×4×4 k-mesh, 8×8×8 k-mesh for the density of states): 25 s on 16 vCPUs (AMD EPYC).", "Together these used 38 vCPU-minutes."]}}